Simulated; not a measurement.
{"title": "The residual resistivity of WSi2 (C11b) with Ge on sites of Si, 5.8 for each 100 of all its sites, which is 9% of its Si sites: a null result", "composition, at.%": {"W": 33.3, "Si": 60.8, "Ge": 5.8}, "the perfect crystal": "WSi2 (C11b), I4/mmm (139)", "series": ["The residual resistivity of WSi2 (C11b) with Ge on sites of Si", "The residual resistivity of WSi2 (C11b) with defects, about 6 for each 100 of all the crystal's sites", "The residual resistivity of silicides with Ge on sites of Si, about 6 for each 100 of all the crystal's sites"], "method": "The Kubo–Greenwood formula, summed by our own script on the levels and velocities of plane-wave PAW DFT in VASP 6.6.1, in r²SCAN, PBEsol and LDA, all on structures that PBEsol relaxed at 400 eV on 2×2×2 k-points. Each method has one self-consistent run on each cell, on 8 other inequivalent k-points, at 400 eV, with a Gaussian smearing of 0.1 eV and the PBE PAW datasets Si, Ge and W. The runs have no spin, and no moments were tried. A periodic cell conducts perfectly by itself, so each one's conductivity, as a mean over directions, was summed with an added scattering rate η of 0.1 to 0.5 eV (a Lorentzian's half width), and fitted to 1/(ρ + aη) + cη. The result is the cells' mean ρ, and the extrapolation is our own. The atoms are at rest, so it leaves out phonons, as well as grain boundaries, surfaces, spin–orbit coupling and localisation beyond the cell.", "structures found by": "Three supercells of different shapes each had 63 W and 126 Si sites. In each, 11 random Si atoms were replaced by Ge. Each cell was shaken and relaxed on the learned potential PET-MAD, and PBEsol then relaxed its atoms and its cell. The disorder is frozen in, and wasn't annealed. We didn't calculate whether the crystal would hold so much, or would hold it in this form, so a real film may instead have other defects, clusters or a second phase.", "our tests": "We compared about 680 of our results with about 3 defects for each 100 sites, in PBEsol, with the dilute limit by another method and program, which they needn't match exactly. In hosts with ample carriers, about 530 defects with no spin gave a median of 0.99 times that limit, with four fifths between 0.78 and 1.22 times, and all between 0.3 and 2.5. Another 70 weak scatterers, whose limit is under 5 µΩ·cm, gave 0.8 to 2.3 times, and 34 that were run with spin 0.2 to 1.9. In semimetals and other hosts with few carriers, 46 gave 0.1 to 3.3 times. That leaves out the cases that we call unresolved and ten whose guests lay in another place, and no larger amount was compared. The functionals share these errors, so their spread is no bound on them.", "lab check": "This method narrowly passed its lab check on crystals. r²SCAN (or PBEsol, for three with moments) was off by a factor of 1.32 on average, where our limit for passing is 1.35, against the measured residual resistivities of 21 crystals with 2 to 26% of vacancies or solutes. It gave 0.6 to 1.3 times the measured value, but 3.5 times for one nitride whose perfect crystal is unstable. It put in the right order all ten pairs that differ only in amount, and whose measured values differ by over 20%. None had interstitials or exchanged atoms, and none was of NiAl, TiN, Ru, Mo, Rh or Ir.", "results": {"r²SCAN": {"the residual resistivity, in µΩ·cm": null, "what the fit gave, which isn't to be taken as the resistivity, µΩ·cm": 2.1, "the same for the perfect crystal, which should give zero, µΩ·cm": 1.3, "states at the Fermi level, per eV and atom": 0.083, "the perfect crystal's states there": 0.069}, "PBEsol": {"the residual resistivity, in µΩ·cm": null, "what the fit gave, which isn't to be taken as the resistivity, µΩ·cm": 2.1, "the same for the perfect crystal, which should give zero, µΩ·cm": 1.2, "states at the Fermi level, per eV and atom": 0.096, "the perfect crystal's states there": 0.073}, "LDA": {"the residual resistivity, in µΩ·cm": null, "what the fit gave, which isn't to be taken as the resistivity, µΩ·cm": 2.1, "the same for the perfect crystal, which should give zero, µΩ·cm": 1.2, "states at the Fermi level, per eV and atom": 0.098, "the perfect crystal's states there": 0.074}}, "each element's rough share of the states at the Fermi level within the atoms' spheres, in r²SCAN, %": {"W": 82, "Si": 15, "Ge": 2}, "the relaxed cells, in PBEsol": {"density, g/cm³": 10.2, "the perfect crystal's density, g/cm³": 9.95, "swelling over the perfect crystal with as many sites, % by volume (unsure by 0.5 points or more)": 1.0, "the largest principal strain of any cell against the perfect crystal, at equal volumes, % (unsure by up to 2 points)": 0.1, "rms move of the atoms from their sites, Å": 0.02, "shortest and typical distance from an atom of the first element to the nearest of the second, Å": {"Ge–Ge": [2.64, 3.03], "Ge–W": [2.59, 2.62], "Ge–Si": [2.6, 2.62], "W–W": [3.18, 3.2], "W–Si": [2.56, 2.59], "Si–Si": [2.56, 2.59]}}, "the first cell": {"vectors, Å": [[-11.241, 4.817, 3.921], [6.424, 9.636, 7.842], [1.606, 8.032, -11.765]], "atoms, Å": [["Si", 1.61, 8.03, -9.15], ["Si", 1.59, 8.05, -6.56], ["Si", -1.59, 11.26, -9.13], ["Si", -1.57, 11.24, -6.57], ["Si", -1.6, 4.78, -1.27], ["Si", -1.6, 4.82, 1.3], ["Si", 0.01, 6.43, -5.23], ["Si", 1.61, 11.25, -9.14], ["Si", 1.61, 11.25, -6.55], ["Si", 1.63, 4.8, -1.28], ["Si", 1.61, 4.82, 1.3], ["Si", -6.43, 12.86, -5.22], ["Si", -6.41, 12.88, -2.63], ["Si", -6.42, 6.42, 2.62], ["Si", -6.44, 6.44, 5.21], ["Si", -4.84, 8.04, -1.28], ["Si", -4.82, 8.03, 1.3], ["Si", -3.23, 9.66, -2.62], ["Si", -3.21, 12.85, -2.61], ["Si", -3.21, 6.42, 2.63], ["Si", -3.19, 6.44, 5.21], ["Si", -1.61, 8.02, 1.32], ["Si", 0.0, 9.64, -5.22], ["Si", 0.02, 9.66, -2.64], ["Si", 0.01, 12.85, -5.21], ["Si", 0.0, 12.86, -2.62], ["Si", 0.01, 6.42, 2.63], ["Si", 0.0, 6.43, 5.22], ["Si", 1.63, 8.05, -1.28], ["Si", 1.61, 8.03, 1.3], ["Si", 3.21, 9.64, -5.22], ["Si", 3.22, 9.64, -2.62], ["Si", 3.22, 12.85, -5.22], ["Si", 3.22, 12.86, -2.63], ["Si", 3.22, 6.42, 2.62], ["Si", 3.2, 6.44, 5.2], ["Si", -8.03, 11.24, 1.31], ["Si", -6.42, 16.07, -5.22], ["Si", -6.44, 16.05, -2.64], ["Si", -6.42, 9.63, 2.63], ["Si", -6.42, 9.64, 5.22], ["Si", -4.82, 11.25, -1.29], ["Si", -4.82, 11.25, 1.3], ["Si", -3.21, 16.07, -5.22], ["Si", -3.19, 16.04, -2.64], ["Si", -3.22, 9.64, 2.63], ["Si", -3.21, 9.63, 5.22], ["Si", -1.6, 11.25, -1.29], ["Si", -1.61, 11.24, 1.3], ["Si", 0.0, 16.06, -5.22], ["Si", 0.0, 16.06, -2.63], ["Si", -0.02, 9.62, 2.64], ["Si", 0.0, 9.63, 5.22], ["Si", 1.61, 11.25, -1.31], ["Si", 3.21, 16.06, -5.22], ["Si", 3.21, 16.06, -2.63], ["Si", 3.23, 9.61, 2.64], ["Si", 3.21, 9.63, 5.22], ["Si", 4.82, 11.24, -1.3], ["Si", 4.84, 11.22, 1.28], ["Si", 6.43, 16.06, -5.22], ["Si", 6.43, 16.06, -2.63], ["Si", -6.42, 12.85, 2.62], ["Si", -6.42, 12.84, 5.22], ["Si", -4.82, 14.46, -1.29], ["Si", -4.82, 14.46, 1.3], ["Si", -4.82, 17.67, 1.31], ["Si", -4.82, 11.24, 6.54], ["Si", -4.8, 11.26, 9.12], ["Si", -3.21, 12.85, 2.62], ["Si", -3.21, 12.84, 5.22], ["Si", -1.61, 14.46, -1.3], ["Si", -1.61, 14.45, 1.3], ["Si", -1.61, 17.67, -1.3], ["Si", -1.61, 17.67, 1.29], ["Si", -1.61, 11.24, 6.54], ["Si", -1.61, 11.24, 9.13], ["Si", -0.03, 12.86, 2.63], ["Si", -0.01, 12.84, 5.22], ["Si", 1.61, 14.45, -1.3], ["Si", 1.59, 14.47, 1.28], ["Si", 1.59, 17.65, -1.29], ["Si", 1.59, 17.65, 1.28], ["Si", 1.6, 11.24, 6.53], ["Si", 3.21, 12.84, 5.23], ["Si", 4.82, 14.46, -1.31], ["Si", 4.84, 14.47, 1.28], ["Si", 4.84, 17.65, -1.29], ["Si", -1.59, 8.02, -6.56], ["Si", 4.82, 11.24, 6.54], ["Si", -1.6, 1.6, 1.29], ["Si", 6.43, 12.84, 2.63], ["Si", 0.0, 3.2, -2.63], ["Si", -4.81, 14.44, 6.55], ["Si", -4.81, 14.45, 9.14], ["Si", -3.21, 16.06, 2.62], ["Si", -3.23, 16.04, 5.2], ["Si", -1.6, 20.88, -1.3], ["Si", -8.03, 11.25, -6.55], ["Si", -1.61, 14.45, 6.54], ["Si", -8.03, 4.82, 1.29], ["Si", -0.01, 16.06, 2.62], ["Si", 0.01, 16.04, 5.21], ["Si", -4.84, 11.26, -9.14], ["Si", -4.86, 11.24, -6.57], ["Si", -4.84, 4.79, -1.28], ["Si", -4.82, 4.81, 1.3], ["Si", -3.21, 6.42, -5.24], ["Si", -3.2, 19.27, 2.61], ["Si", -9.67, 9.63, -2.65], ["Si", -9.64, 6.42, 2.62], ["Si", -9.64, 6.42, 5.22], ["Si", -8.02, 8.02, 1.31], ["Si", -6.44, 9.64, -5.23], ["Si", -6.39, 9.64, -2.65], ["Ge", 0.02, 6.41, -2.61], ["Ge", -3.21, 9.64, -5.23], ["Ge", -3.21, 12.85, -5.23], ["Ge", -1.61, 8.06, -1.29], ["Ge", -8.03, 11.24, -1.31], ["Ge", 1.59, 11.23, 1.3], ["Ge", -4.82, 17.67, -1.32], ["Ge", 3.21, 19.27, -2.61], ["Ge", 3.23, 12.86, 2.61], ["Ge", -3.23, 6.4, -2.62], ["Ge", -8.03, 8.03, -1.31], ["W", -11.24, 4.82, 3.92], ["W", -3.2, 3.22, -0.01], ["W", -1.59, 4.81, -3.93], ["W", 0.01, 6.43, -7.85], ["W", 0.0, 3.21, 0.01], ["W", -9.64, 9.62, 0.01], ["W", -8.03, 4.82, 3.92], ["W", -6.42, 6.41, 0.01], ["W", -4.84, 8.03, -3.92], ["W", -3.21, 9.64, -7.85], ["W", -4.82, 4.82, 3.9], ["W", -3.22, 6.41, 0.04], ["W", -1.59, 8.04, -3.96], ["W", 0.0, 9.64, -7.85], ["W", 0.01, 12.85, -7.84], ["W", 0.01, 6.41, 0.04], ["W", 1.61, 8.06, -3.92], ["W", 3.21, 9.64, -7.85], ["W", 3.21, 12.85, -7.84], ["W", -8.03, 11.24, 3.92], ["W", -8.03, 11.25, -3.95], ["W", -8.03, 8.03, 3.92], ["W", -6.4, 9.64, 0.03], ["W", -4.84, 11.26, -3.9], ["W", -4.82, 8.03, 3.93], ["W", -3.23, 9.65, 0.02], ["W", -1.58, 11.25, -3.9], ["W", -1.61, 8.03, 3.93], ["W", 0.0, 9.64, 0.0], ["W", 1.61, 11.25, -3.93], ["W", 1.61, 8.03, 3.92], ["W", 3.23, 9.63, 0.0], ["W", 4.81, 11.24, -3.91], ["W", -6.42, 12.84, 7.84], ["W", -6.41, 12.86, 0.01], ["W", -4.83, 14.47, -3.91], ["W", -6.42, 9.64, 7.82], ["W", -4.82, 11.24, 3.92], ["W", -3.21, 12.85, 0.0], ["W", -1.59, 14.47, -3.91], ["W", -1.61, 17.67, -3.92], ["W", -1.61, 11.24, 3.92], ["W", -0.01, 12.86, -0.01], ["W", 1.61, 14.46, -3.92], ["W", 1.59, 17.65, -3.93], ["W", 1.59, 11.23, 3.95], ["W", 3.22, 12.86, -0.04], ["W", 4.81, 14.47, -3.92], ["W", 3.23, 9.62, 7.83], ["W", 4.83, 11.22, 3.93], ["W", -4.82, 17.66, 3.92], ["W", -4.82, 14.45, 3.92], ["W", -3.2, 16.05, 0.01], ["W", -3.21, 12.84, 7.84], ["W", -1.61, 14.45, 3.92], ["W", -0.01, 16.06, 0.0], ["W", -0.02, 12.85, 7.83], ["W", 1.58, 14.45, 3.91], ["W", 3.21, 16.06, 0.0], ["W", -3.2, 19.28, 0.0], ["W", -3.22, 16.04, 7.85], ["W", -1.61, 17.67, 3.89], ["W", 0.0, 19.27, -0.01]]}, "notes_on_the_results": {"doubts": ["This method couldn't resolve the resistivity, so none is given. The perfect crystal should give zero, but on average over the functionals it gives over half as much as these cells, as the fit can take low transitions between a crystal's own bands for scattering."]}, "run_times": ["relaxations with the learned potential PET-MAD, and not DFT, 4 runs (189 atoms): 37 to 40 s each on 4 vCPUs (AMD EPYC).", "PBEsol relaxation, in VASP, 4 runs (189 atoms): 219 to 388 s each on 32 vCPUs (AMD EPYC).", "r²SCAN single point with optical matrix elements, in VASP, 6 runs (189 atoms): 702 to 1,290 s each on 32 vCPUs (AMD EPYC, Intel Xeon).", "PBEsol single point with optical matrix elements, in VASP, 6 runs (189 atoms): 388 to 1,519 s each on 32 vCPUs (AMD EPYC, Intel Xeon).", "LDA single point with optical matrix elements, in VASP, 6 runs (189 atoms): 464 to 1,122 s each on 32 vCPUs (AMD EPYC, Intel Xeon)."]}